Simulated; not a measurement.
{"formula": "Rh3InPbS2", "space_group": "R-3m", "property": "relaxed structure and formation energy", "method": {"name": "r²SCAN", "program": "our DFT code", "known_error": "On compounds other than oxides and halides in our tests, it missed measured formation enthalpies by 0.06 eV per atom and volumes by 1.6% on average. Its competing phases and elements may have used any of our builds. Put on one zero, their energies agreed within 0.13 meV per atom in nine of ten, but about one magnetic run in fifty ended in another state."}, "notes": ["A learned potential took the relaxation's first steps, and DFT finished it. No distortion of lower symmetry was looked for, except any that an order of spins or orbitals brings, so the crystal may be unstable against one.", "The hull is built from a list of measured and predicted phases of these elements, in the same method. Most of those were relaxed by a learned potential and then loosely by DFT, which in a few left the potential's cell as it was.", "In our tests the cohesive energies of 22 transition metals missed by 0.4 eV per atom on average, and a compound carries its elements' errors in proportion.", "Without spin–orbit coupling, which lowers free atoms of Tl, Pb, Bi and Po, the cohesive energy is too high.", "The states at the Fermi level are averaged over about 0.1 eV.", "The relaxed crystal is itself among the listed phases, one from the Materials Project."], "values": {"formation_energy_eV_per_atom": -0.552, "energy_above_hull_meV_per_atom": 23, "cohesive_energy_eV_per_atom": 4.47, "band_gap_eV": 0.0, "states_at_fermi_level_per_eV_per_atom": 0.23, "unenhanced_sommerfeld_coefficient_mJ_per_K2_per_mol_of_atoms": 0.54, "density_g_per_cm3": 8.97, "volume_Å3_per_atom": 18.38, "magnetic_order": "none", "formation_energy_with_spin_orbit_eV_per_atom": -0.537, "band_gap_with_spin_orbit_eV": 0.0, "states_at_fermi_level_with_spin_orbit_per_eV_per_atom": 0.22, "dimensions_of_bonding": 3, "is_polar": false, "nearest_neighbours_Å": {"Rh–S": 2.29, "Rh–Pb": 2.82, "Rh–In": 2.84}, "neighbours": {"Rh": "2 S at 2.29 Å (180° apart), 2 Pb at 2.82 Å, 4 Rh at 2.84 Å and 2 In at 2.84 Å", "In": "6 Rh at 2.84 Å and 2 S at 3.00 Å", "Pb": "6 Rh at 2.82 Å and 6 S at 3.35 Å [2 more S at 3.90 Å]", "S": "3 Rh at 2.29 Å, 1 In at 3.00 Å and 3 Pb at 3.35 Å"}, "lowest_mixture_of_other_formulas": [{"formula": "Rh3In2S2", "space_group": "R-3m", "share_of_atoms": 0.5, "formation_energy_eV_per_atom": -0.621, "structure_is_from": "the Materials Project"}, {"formula": "Rh3Pb2S2", "space_group": "R-3m", "share_of_atoms": 0.5, "formation_energy_eV_per_atom": -0.466, "structure_is_from": "the Materials Project"}], "energy_above_that_mixture_meV_per_atom": -9}, "structure": {"cell": {"a": 5.683, "c": 13.796}, "sites": [["Rh", "9d", 0.5, 0, 0.5], ["In", "3b", 0, 0, 0.5], ["Pb", "3a", 0, 0, 0], ["S", "6c", 0, 0, 0.2829]], "relaxed_in": "r²SCAN", "before_relaxation": {"source": "a calculated one from the Materials Project", "space_group": "R-3m", "cell": {"a": 5.744, "c": 14.011}, "sites": [["Rh", "9d", 0.5, 0, 0.5], ["In", "3b", 0, 0, 0.5], ["Pb", "3a", 0, 0, 0], ["S", "6c", 0, 0, 0.2817]]}}, "notes_on_the_results": {"notes": ["The values with spin–orbit coupling rest on a further run, with no atom moved. All the others leave it out. In our tests on six compounds, our DFT code and VASP differed by 0.01 eV per atom on average in the coupling's effect on the formation energy. The coupling's change in the states at the Fermi level is only rough, above all near a band's edge, since its tetrahedra aren't corrected for the bands' curvature.", "Through its 6 S, Pb shares edges with 6 Pb. That count leaves out Rh and In.", "The formation energy is relative to fcc Rh, tetragonal In, fcc Pb and orthorhombic S₈.", "The crystal lies 23 meV per atom above another structure of this formula, one from our own calculations in space group R-3m too but with its atoms arranged differently. That structure has a formation energy of −0.575 eV per atom and 18.4 Å³ per atom, and is listed with 7 atoms in its primitive cell. On its own mesh of k-points, that structure's gap is zero in r²SCAN.", "No lower state came from starting with parallel spins.", "Its electrons could fill whole bands, but these overlap the next by at least 1.09 eV."]}, "run_times": {"relaxation_and_ground_state": ["Our DFT code, r²SCAN single point, 5 runs (7 atoms): from 7 s (7×7×7 k-mesh, light settings) to 12 s (9×9×9 k-mesh) on 4 vCPUs (AMD EPYC), summing to 50 s.", "Our DFT code, r²SCAN relaxation (7 atoms, 7×7×7 k-mesh, 5 steps): 15 s on 4 vCPUs (AMD EPYC).", "Our DFT code, r²SCAN single point with band energies (7 atoms, 7×7×7 k-mesh, bands at 189 k-points): 24 s on 4 vCPUs (AMD EPYC).", "Our DFT code, r²SCAN single point with density of states (7 atoms, 5×5×5 k-mesh, 10×10×10 k-mesh for the density of states): 14 s on 4 vCPUs (AMD EPYC).", "Our DFT code, r²SCAN+SOC single point with density of states (7 atoms, 5×5×5 k-mesh, 10×10×10 k-mesh for the density of states): 13 s on 16 vCPUs (AMD EPYC).", "Together these used 10 vCPU-minutes."]}}